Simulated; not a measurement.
{"property": "binding of a point defect to a dislocation", "host": "GaAs", "host_structure": "zinc-blende", "dislocation": "Lomer edge dislocation", "burgers_vector": "1/2⟨110⟩, 4.01 Å long", "line": "⟨110⟩", "glide_plane": "{001}", "core": "As core", "form": "5/7 ring (rings as seen along the line)", "defect": "Zn in place of Ga", "series": ["Substitutes for Ga, and its vacancy, at the Lomer edge dislocation (As core) in GaAs, by defect", "Zn in place of Ga at the dislocations of GaAs, by dislocation"], "definition": "The defect's energy in the perfect crystal less that at its best place found at the core, each over the same cell without it, so that a positive value means attraction. The defect is defined by the atoms added and removed, and may take any shape. The main value has the Fermi level 47% of the way up each method's own gap, which is about as near to the middle as the clean cores stay neutral in HSE06, and on each side the charge that HSE06 makes stable there, among those found. The cores' own bands keep their filling.", "cell": "A periodic cell of 560 atoms, 16.0 Å long along the line, has two straight dislocations of opposite sign. Each lies 20 Å from the nearest other, and the cell was strained to cancel its mean stress, except along the line. The two cores are chemically unlike, and can carry opposite charges, which shifts each one's electrostatic potential. One dislocation takes the defect.", "method": "Plane-wave PAW DFT in our DFT code, at 0 K, with no vibrations or spin–orbit coupling. Every run has a cutoff of 330 eV (the middle of its fade, and below the program's default for many elements), with our DFT code's larger frozen core for As, and Gaussian smearing of 0.01 eV. r²SCAN relaxed the structures, at its own lattice. The values in HSE06 and a dielectric-dependent r²SCAN hybrid (8.6% exact exchange, which is 1/ε∞ in r²SCAN) are single points on those. Each supercell's energy follows our DFT code's search for lower electronic states, magnetic ones included. The reference is a perfect supercell of 576 atoms with the same length along the line. Forces are under 0.02 eV/Å, at the k-point (¼, ¼, ¼). Charged cells have Kumagai and Oba's correction, with r²SCAN's static permittivity (a mean of 13.7), and the two cells are aligned by the potential at the atoms farthest from the cores. A charge counts only where our own test finds its carriers bound to the defect, and not spread through the cell or along a core. A carrier that only a hybrid's own relaxation would trap is missed.", "search": "At the core the learned potential PET-MAD made 56 relaxations, from unlike sites and from random leaps. At each charge of the main search another learned potential relaxed 36 starts. DFT relaxed 9 structures: the lowest of those and some sites picked for their strain or bonding, and at other charges its own lowest and some with a bond opened. The perfect crystal was searched likewise, with 4 in DFT.", "known_errors": "This kind of calculation missed its small check against measurements. In Si, r²SCAN binds neutral O 44% and neutral B 90% more strongly than measured, and neutral Au 53% more weakly, though measurements average over sites. A weaker check of sites, mostly against images of nitride alloys, passed with 9 of 10: in eight cases in GaN, AlN and diamond (four from one experiment) r²SCAN puts the solute on the observed side of the core, as its size alone would, and in GaN it picks the dislocation that gathers more Al, but not the one that gathers more Mg. Binding energies in other hosts, and the charge levels, are unchecked. In 15 repeats, a cell with 1.8 times the atoms changed r²SCAN's binding by 0.025 eV (3%) on average, and by up to 0.08 eV (20%) for a charged dopant in GaAs. In 5, a longer line changed it by 0.016 eV (1%) on average. In 29 random cases, two searches from different seeds, one twice as wide and neither with exchanges of atoms, gave main values within 0.05 eV in 25. For a vacancy and an interstitial in SiC they differed by 0.6 and 0.7 eV (19 and 66%). In 6 cases the energy at some charge differed by over 0.1 eV, so the other charges and the levels are less sure. On 67 bindings in 14 semiconductors, r²SCAN in VASP differed by 0.024 eV (2%) on average, and at most by 0.18 eV (43%), for Cu in InP. That leaves out five in which VASP ended in another spin state, and those in which it gave no value. In 58 tests of r²SCAN, PBEsol and RPBE on small cells, these settings gave forces within 0.5% of those at 600 eV with the default cores.", "doubts": ["A charged defect's binding here includes the electrostatic potential of a charged line, which depends on the distance to the other core, and in a real crystal on its screening.", "Some of these results are doubtful; see the notes after them."], "charge": {"at_the_core": -1, "in_the_perfect_crystal": -1}, "binding_energy_eV": {"r²SCAN": 0.71, "HSE06": 0.79, "dielectric-dependent r²SCAN hybrid": 0.76}, "agreement": "All find attraction. They span 0.08 eV, or 11% of their mean size.", "by_charge": {"+1": {"r²SCAN at the core": "leaves holes in a band", "r²SCAN in the perfect crystal": "leaves holes in a band"}, "0": {"r²SCAN at the core": "leaves holes in a band", "r²SCAN in the perfect crystal": "leaves holes in a band"}, "−1": {"r²SCAN at the core": "4 As at 2.48–2.66 Å, 0.0 μB", "r²SCAN in the perfect crystal": "4 As at 2.43–2.44 Å, 0.0 μB", "binding_eV": {"r²SCAN": 0.71, "HSE06": 0.79}}}, "charge_levels": {"about": "Transitions between the charges that count, in eV above the perfect crystal's valence edge, so with no shallow, hydrogen-like ones. HSE06 has only the charges that r²SCAN makes stable in or near its gap, at the core or in the crystal. The core's are given only within the window in which the clean core stays neutral, as judged by the clean array's bands and by opening a bond to trap two carriers.", "r²SCAN": {"crystal's_gap": 0.96, "in_the_perfect_crystal": "none found", "window": [0.24, 0.37], "at_the_core": "none found", "binding_eV_with_the_Fermi_level_at_the_window's_ends": [0.71, 0.71]}, "HSE06": {"crystal's_gap": 1.36, "in_the_perfect_crystal": "none found", "window": [0.28, 0.69], "at_the_core": "none found", "binding_eV_with_the_Fermi_level_at_the_window's_ends": [0.79, 0.79]}}, "by_place": {"about": "r²SCAN's binding at each unlike place that it relaxed, with the charge −1 there and in the perfect crystal. ", "columns": ["x from the core's middle (Å)", "y", "the clean site's volume (% over the crystal's)", "nearest atoms", "binding (eV)"], "rows": [[0.0, -3.3, 18.9, "4 As at 2.48–2.66 Å", 0.71], [2.7, -0.6, 7.7, "4 As at 2.44–2.63 Å", 0.57], [9.8, 8.0, 0.0, "4 As at 2.41–2.45 Å", 0.04, "between the dislocations"], [0.0, 5.7, -8.6, "4 As at 2.35–2.37 Å", -0.01]]}, "structures_in_r²SCAN": {"about": "Of the main states. Atoms are given in Å from the guest, with z along the line, and at the core y normal to {001}. The crystal's nearest neighbours are 2.45 Å apart. A Löwdin charge depends on its basis, and suits only a comparison of the two places.", "clean_core": {"period_ang": 4.01, "in_8.02_ang_of_line": {"rings_of_3_4_5_or_7_atoms": {"5": 4, "7": 4}, "atoms_without_their_four_usual_neighbours": {"As bonded to 1 As and 3 Ga": 4}}, "shortest_and_longest_bonds_ang": {"Ga–As": [2.36, 2.66], "As–As": [2.49, 2.49]}, "least_and_greatest_bond_angle_deg": [93, 127]}, "at_the_core": {"ang_from_the_core's_middle": 3.3, "side": "away from the extra half-plane (stretched)", "clean_site's_Voronoi_volume_percent_over_the_crystal's": 18.9, "clean_site's_neighbours": {"As": 4}, "electron's_potential_energy_at_the_clean_site_over_the_far_atoms'_eV": -0.63, "nearest_atoms": "4 As at 2.48–2.66 Å", "ang_off_its_site": 0.01, "host_atoms_that_moved_over_0.3_bonds": 0, "Lowdin_charge_e": 1.2, "moment_added_to_the_cell_muB": 0.0, "charge_correction_eV": 0.05, "atoms": ["Zn 0.00 0.00 0.00", "As 0.00 -1.50 -1.98", "As 0.00 -1.50 1.98", "As 2.31 1.33 0.00", "As -2.31 1.33 0.00", "Ga 0.00 -0.05 3.99", "Ga 0.00 -0.05 -3.99", "Ga -2.02 -3.01 2.01", "Ga 2.02 -3.01 2.01", "Ga 2.02 -3.01 -2.02", "Ga -2.02 -3.01 -2.01", "Ga -4.30 -0.14 0.00", "Ga 4.30 -0.14 0.00", "Ga -2.73 2.72 -1.98", "Ga 2.73 2.72 -1.98", "Ga 2.73 2.72 1.98", "Ga -2.73 2.72 1.98"]}, "in_the_perfect_crystal": {"nearest_atoms": "4 As at 2.43–2.44 Å", "ang_off_its_site": 0.0, "host_atoms_that_moved_over_0.3_bonds": 0, "Lowdin_charge_e": 1.26, "moment_added_to_the_cell_muB": 0.0, "charge_correction_eV": 0.06, "atoms": ["Zn 0.00 0.00 0.00", "As 1.15 -0.81 1.99", "As 1.15 -0.81 -1.99", "As 0.00 2.44 0.00", "As -2.30 -0.81 0.00", "Ga 0.02 -0.02 3.99", "Ga 3.44 -0.02 2.01", "Ga 1.16 -3.24 2.01", "Ga 0.02 -0.02 -3.99", "Ga 2.28 3.27 0.00", "Ga -1.14 3.27 1.97", "Ga -2.33 -3.24 0.00", "Ga -3.47 -0.02 1.97", "Ga 3.44 -0.02 -2.02", "Ga 1.16 -3.24 -2.02", "Ga -1.14 3.27 -1.98", "Ga -3.47 -0.02 -1.98"]}}, "notes_on_the_results": {"doubts": ["In r²SCAN the clean cell would itself take up charge at that Fermi level, so the neutral line isn't the true reference there.", "So whatever happens over about 5 Å from a core may owe more to the cell than to a lone dislocation."]}, "run_times": ["r²SCAN relaxation of the host alone in the dipole's cell, with a search for lower electronic states, in our DFT code (560 atoms): 49 s on one H200.", "a search of a defect's sites and shapes, with the learned potential PET-MAD, 2 runs (560 to 576 atoms): 152 to 249 s each on 16 vCPUs (AMD EPYC, Intel Xeon).", "r²SCAN relaxation of the defect in the dipole's cell, with a search for lower electronic states, in our DFT code, 9 runs (560 atoms): 45 to 131 s each on one H100.", "relaxations with a learned potential, and not DFT, 6 runs (560 to 576 atoms): 2 to 8 s each on one shared H100.", "HSE06 single point of the defect in the dipole's cell, with a search for lower electronic states, in our DFT code (560 atoms): 92 s on one H100.", "HSE06 single point of the host alone in the dipole's cell, with a search for lower electronic states, in our DFT code (560 atoms): 83 s on one H200.", "r²SCAN relaxation of carriers that the clean core traps, in the dipole's cell, with a search for lower electronic states, in our DFT code (560 atoms): 52 s on one H100.", "r²SCAN relaxation of carriers that the clean core traps, in the dipole's cell, with a search for lower electronic states, in our DFT code (560 atoms): 59 s on one H200.", "dielectric-dependent r²SCAN hybrid single point of the defect in the dipole's cell, with a search for lower electronic states, in our DFT code (560 atoms): 119 s on one H100.", "dielectric-dependent r²SCAN hybrid single point of the host alone in the dipole's cell, with a search for lower electronic states, in our DFT code (560 atoms): 116 s on one H200.", "r²SCAN relaxation of the host alone in the perfect supercell, with a search for lower electronic states, in our DFT code (576 atoms): 41 s on one H100.", "r²SCAN relaxation of the defect in the perfect supercell, with a search for lower electronic states, in our DFT code, 4 runs (576 atoms): 44 to 91 s each on one H100.", "HSE06 single point of the defect in the perfect supercell, with a search for lower electronic states, in our DFT code (576 atoms): 99 s on one H100.", "HSE06 single point of the host alone in the perfect supercell, with a search for lower electronic states, in our DFT code (576 atoms): 87 s on one H200.", "dielectric-dependent r²SCAN hybrid single point of the defect in the perfect supercell, with a search for lower electronic states, in our DFT code (576 atoms): 128 s on one H100.", "dielectric-dependent r²SCAN hybrid single point of the host alone in the perfect supercell, with a search for lower electronic states, in our DFT code (576 atoms): 114 s on one H200."]}